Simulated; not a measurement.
{"formula": "Ga8SbAs7", "space_group": "F-43m", "property": "band gap under pressure", "method": {"name": "r²SCAN, from cells of slightly less and more volume with the shape and atoms relaxed, at 0 K", "program": "dft", "known_error": "In our tests of r²SCAN on nine mostly stiff crystals without moments, the gap's dE/d ln V was on average 1.0 eV from the measured one and its dE/dP 7 meV per GPa, though a soft crystal's error per GPa can be many times that."}, "notes": ["The slopes leave out spin–orbit coupling, which can change them.", "The remaining notes are on the crystal's structure and ground state.", "With spin–orbit coupling a gap in r²SCAN is usually too narrow, so it needn't be nearer the real one than the gap without."], "caution": "The crystal's structure or ground state is in some doubt; see the notes after the results.", "structure": {"cell": {"a": 11.455}, "sites": [["Ga", "16e", 0.1295, 0.1295, 0.1295], ["Ga", "16e", 0.6247, 0.6247, 0.6247], ["Sb", "4a", 0, 0, 0], ["As", "4b", 0.5, 0.5, 0.5], ["As", "24g", 0.0001, 0.25, 0.25]], "relaxed_in": "r²SCAN", "starting_structure": "an ordered model of a disordered alloy, made by putting other elements into a structure from the Materials Project or the Crystallography Open Database and relaxing it with the learned potential PET-OMat"}, "values": {"gap_slope_with_pressure_meV_per_GPa": 91.2, "gap_slope_with_log_volume_eV": -6.31, "least_direct_gap_slope_with_log_volume_eV": null, "hydrostatic_bulk_modulus_GPa": 69.2}, "ground_state": {"method": "r²SCAN", "program": "dft", "energy_above_hull_meV_per_atom": 18, "band_gap_eV": 0.55, "band_gap_with_spin_orbit_eV": 0.41, "magnetic_order": "none"}, "notes_on_the_results": {"notes": ["With 2% less and more volume (steps of 0.02 in ln V), and the shape and atoms relaxed, the pressure changes by +1.45 and −1.32 GPa, which is a bulk modulus of 69.2 GPa.", "The r²SCAN gap changes by +125 meV when squeezed and by −128 meV when stretched, so dE/d ln V is −6.31 eV and dE/dP is 91.2 meV per GPa.", "The least direct gap is given no slope, since the cell folds the bands of a smaller one.", "The remaining notes are on the crystal's structure and ground state.", "Without spin–orbit coupling, a narrow gap in r²SCAN of a compound of Sb, Te, Hg or Tl can be too wide as well as too narrow."]}, "run_times": {"this_property": ["r²SCAN relaxation in a fixed cell, 3 runs (16 atoms, 5×5×5 k-mesh): from 11 s to 15 s (both of those: 3 steps) on 16 vCPUs (AMD EPYC), summing to 38 s.", "r²SCAN single point with band energies, 3 runs (16 atoms, 4×4×4 k-mesh, bands at 8 k-points): 15 to 20 s each on 4 vCPUs, summing to 53 s.", "Together these used 14 vCPU-minutes."]}}